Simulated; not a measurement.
{"formula": "Y3Au4Ge2", "space_group": "C2/m", "property": "Mössbauer parameters", "of": {"nucleus": "197Au"}, "method": {"name": "r²SCAN", "program": "dft", "known_error": "Those of linear gold(I) were 11 to 38% too small, and those of square-planar gold(III) up to 1.9 mm/s off, most of all where the measured one is near zero."}, "notes": ["Spin–orbit coupling is left out, which can move the gradients at and beside Au. In our tests it moved some heavy elements' by next to nothing, and Bi's in Bi₂Se₃ by over half.", "The line was fitted to shifts from −1.47 to +2.45 mm/s, so one outside that range may be further off."], "values": {"sites": {"Au1": {"isomer_shift_mm_per_s": null, "quadrupole_splitting_mm_per_s": 4.26, "Vzz_1e21_V_per_m2": 40.1, "asymmetry": 0.14, "Vzz_axis": "at 87° to its shortest bond (to Ge)"}, "Au2": {"isomer_shift_mm_per_s": null, "quadrupole_splitting_mm_per_s": 4.43, "Vzz_1e21_V_per_m2": 41.6, "asymmetry": 0.14, "Vzz_axis": "at 89° to its shortest bond (to Ge)"}}}, "structure": {"cell": {"a": 10.704, "b": 4.454, "c": 8.695, "beta": 112.85}, "sites": [["Y", "2a", 0, 0, 0], ["Y", "4i", 0.3384, 0, 0.3283], ["Au", "4i", 0.0667, 0, 0.3933], ["Au", "4i", 0.2871, 0, 0.9399], ["Ge", "4i", 0.3905, 0, 0.7216]], "relaxed_in": "r²SCAN", "starting_structure": "a calculated one from the Alexandria database"}, "ground_state": {"method": "r²SCAN", "program": "dft", "energy_above_hull_meV_per_atom": 39, "magnetic_order": "none"}, "notes_on_the_results": {"notes": ["The parameters are for atoms at rest. Velocities are for the γ ray of 77.3 keV. The splitting has the sign of eQVzz, for the ground level's tabulated quadrupole moment Q of +547 mb (Stone, IAEA, INDC(NDS)-0833, 2021). A site's number counts its element's sites in the structure's order.", "At Au1 the isomer shift comes out as +4.02 mm/s.", "At Au2 the isomer shift comes out as +4.51 mm/s.", "By Löwdin's projections in the DFT code, Au1's d orbitals hold 9.58 electrons, and dxy + dx²−y² − (dxz + dyz)/2 − dz² is −0.08, with z along the axis of Vzz; Au2's d orbitals hold 9.61 electrons, and dxy + dx²−y² − (dxz + dyz)/2 − dz² is −0.05, with z along the axis of Vzz. These counts move charge from anions to cations, so they compare only between sites with like neighbours, and to about 0.03 electron. A positive imbalance makes Vzz more positive, but uneven p orbitals, which aren't counted, often outweigh it.", "The isomer shift is against a source in Pt, from the density at the nucleus by a straight line that is fitted to the measured shifts of 12 sites. It misses those by nearly a fifth of their range, so the shift isn't given as a value."]}, "run_times": {"this_property": ["r²SCAN single point with electric field gradients (9 atoms, 2,268 k-points): 2.7 min on 16 vCPUs (Intel Xeon).", "r²SCAN single point with electric field gradients on a coarser k-mesh as a check (9 atoms, 980 k-points): 3.6 min on 4 vCPUs (Intel Xeon).", "r²SCAN single point (9 atoms, 480 k-points): 11 s on 16 vCPUs (AMD EPYC).", "Together these used 61 vCPU-minutes."]}}